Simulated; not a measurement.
{"material": "P2₁/m ZrTe₃(001) on Cmcm NbB(010)", "family": "joints between two conductors", "design": {"substrate": "NbB", "film": "ZrTe3", "fit": 1}, "method": "One abrupt interface between two stoichiometric slabs in vacuum, at 0 K, with the film strained to the substrate. Indices are on the axes of each space group's standard setting. Each crystal was relaxed beforehand in r²SCAN+rVV10 in VASP. The learned potential PET-MAD ranked its faces and endings, and with D3 chose the arrangement, and but for magnetic metals and some other magnets set the film's thinning and inner displacements and each slab's far face, which DFT holds as they are. r²SCAN+rVV10 in our DFT code (PAW, 480 eV, dipole correction) relaxed up to 6 Å on each side of the interface, and the same atoms of each slab alone, for up to three pairs of endings. The values are those of the pair with the highest work of separation less the cost of its two cuts, which is the potential's less what the bare slabs gain in DFT.", "check_against_measurements": {"summary": "The works were compared with published values for 30 pairs. The 6 pairs of solid elements, whose values rest on estimated surface energies, were 0.27 J/m² off (root mean square), but the 24 of a metal on a carbide, nitride or boride, mostly measured as liquid drops and then raised by 28% (the median by which the solid metals' calculated surface energies exceed their liquids' measured surface tensions), were 1.3 J/m² too high on average, and their differences hardly beat predicting none (1.15 against 1.26 J/m²). The work functions of 41 faces, nearly all of elements, were 0.31 eV off, and 0.11 eV too low on average. Works between other compounds, and the distance, are unchecked. About a fifth of the library was added after this comparison: most of its magnets, ordered alloys and semimetals, every crystal of over 24 atoms, and those with Pr, Nd or a noble gas.", "properties": {"work of separation": {"bar": "missed, with an error in a change of 1.18 J/m², against a bar of 0.45 and 1.44 for predicting no change", "least_change_taken_as_resolved": "1.45 J/m²"}, "contact potential": {"bar": "missed, with an error in a change of 0.41 eV, against a bar of 0.30 and 0.82 for predicting no change", "least_change_taken_as_resolved": "0.45 eV"}}}, "warnings": ["Nothing tests how far the two crystals would react in time, or whether this interface could be grown. Other faces, endings or oxygen contents can give very different values."], "caution": "Some of these results are doubtful; see the notes after them.", "substrate": {"formula": "NbB", "space_group": "Cmcm", "lattice_lengths_A": [3.292, 8.725, 3.164], "face": "(010)", "cells_in_the_ending": 1, "outer_planes_before_relaxing": "Nb, B at 0.8 Å, B at 1.8 Å, Nb at 2.5 Å", "on_the_relaxed_bare_face": "each element's outermost atom lies at a depth of 0.0 Å for Nb and 0.8 Å for B", "bare_work_function_eV": 4.12}, "film": {"formula": "ZrTe3", "space_group": "P2_1/m", "lattice_lengths_A": [5.916, 3.972, 10.22], "face": "(001)", "cells_in_the_ending": 1, "outer_planes_before_relaxing": "Te₂, Zr at 1.7 Å, Te at 2.9 Å", "on_the_relaxed_bare_face": "each element's outermost atom lies at a depth of 0.0 Å for Te and 1.7 Å for Zr", "note": "The lattice lengths are the unstrained crystal's, and the bare levels the strained film's.", "bare_work_function_eV": 5.05}, "fit": "4 cells of ZrTe₃(001) on 9 of NbB(010), with [120] along [100], in 93.8 Å² and 172 atoms; the film is strained by +2.4% and −2.5% in the plane and −0.1% along its normal", "values": {"work_of_separation_J_per_m2": 2.65, "shortest_distance_across_A": 2.72, "contact_potential_eV": 0.93}, "standard_errors": {}, "definitions": {"work_of_separation_J_per_m2": "The energy to part the interface into two relaxed slabs, with the film still strained.", "shortest_distance_across_A": "The shortest distance between an atom of the substrate and one of the film.", "contact_potential_eV": "The film's work function less the substrate's, on the bare faces that join."}, "search": ["the learned potential PET-MAD, with D3's dispersion, relaxed 32 placings, and has a work of separation of 2.58 J/m² for this one", "NbB ends, before relaxing and in one cell of its face, in Nb, B at 0.8 Å, B at 1.8 Å, Nb at 2.5 Å", "ZrTe₃ ends, before relaxing and in one cell of its face, in Te₂, Zr at 1.7 Å, Te at 2.9 Å"], "other_endings": [], "bonding": "shortest distance across 2.72 Å (Te–Nb, the film's atom first); contacts within 1.17 times their covalent radii and 0.7 Å of both atoms' shortest: Te–Nb 23.5 per nm² at 2.72–3.09 Å", "structure": {"cell_A": [[0.0, 9.877, 0.0], [-9.493, -3.292, 0.0], [0.0, 0.0, 44.8]], "symbols": "Nb B B Nb Nb B B Nb Nb B B Nb Nb B B Nb Nb B B Nb Nb B B Nb Nb B B Nb Nb B B Nb Nb B B Nb Nb B B Nb Nb B B Nb Nb B B Nb Nb B B Nb Nb B B Nb Nb B B Nb Nb B B Nb Nb B B Nb Nb B B Nb Nb B B Nb Nb B B Nb Nb B B Nb Nb B B Nb Nb B B Nb Nb B B Nb Nb B B Nb Nb B B Nb Nb B B Nb Te Te Zr Te Te Zr Te Te Te Te Zr Te Te Zr Te Te Te Te Zr Te Te Zr Te Te Te Te Zr Te Te Zr Te Te Te Te Zr Te Te Zr Te Te Te Te Zr Te Te Zr Te Te Te Te Zr Te Te Zr Te Te Te Te Zr Te Te Zr Te Te", "substrate_atoms": 108, "positions_from_the_learned_potential_A": [[-5.54, -0.0, 7.11], [-3.96, 1.64, 7.85], [-5.54, 1.64, 8.83], [-3.95, -0.0, 9.59], [-5.54, 1.65, 11.41], [-3.96, 3.29, 12.16], [-5.54, 0.0, 13.19], [-3.95, 1.64, 13.93], [-5.55, -0.01, 15.76], [-3.96, 1.63, 16.5], [-5.55, 1.65, 17.38], [-3.97, 3.28, 18.22], [-5.54, 3.29, 7.11], [-3.96, 4.93, 7.85], [-5.54, 4.94, 8.83], [-3.95, 3.29, 9.59], [-5.54, 4.94, 11.41], [-3.96, 6.58, 12.16], [-5.54, 3.29, 13.19], [-3.95, 4.94, 13.93], [-5.54, 3.3, 15.74], [-3.96, 4.95, 16.5], [-5.51, 4.94, 17.47], [-3.94, 6.63, 18.3], [-5.54, 6.58, 7.11], [-3.96, 8.23, 7.85], [-5.54, -1.65, 8.83], [-3.95, 6.58, 9.59], [-5.54, -1.65, 11.41], [-3.96, -0.0, 12.16], [-5.54, 6.58, 13.19], [-3.95, 8.23, 13.94], [-5.55, 6.59, 15.78], [-3.95, 8.24, 16.53], [-5.54, -1.64, 17.51], [-3.94, -0.04, 18.32], [-2.38, -0.0, 7.11], [-0.79, 1.64, 7.85], [-2.37, 1.64, 8.83], [-0.79, -0.0, 9.59], [-2.37, 1.65, 11.41], [-0.79, 3.29, 12.16], [-2.37, 0.0, 13.19], [-0.79, 1.64, 13.94], [-2.35, -0.0, 15.78], [-0.79, 1.67, 16.58], [-2.39, 1.64, 17.48], [-0.85, 3.35, 18.4], [-2.38, 3.29, 7.11], [-0.79, 4.93, 7.85], [-2.37, 4.94, 8.83], [-0.79, 3.29, 9.59], [-2.37, 4.94, 11.41], [-0.79, 6.58, 12.16], [-2.37, 3.29, 13.19], [-0.79, 4.94, 13.92], [-2.37, 3.28, 15.75], [-0.79, 4.92, 16.48], [-2.38, 4.94, 17.37], [-0.79, 6.49, 18.35], [-2.38, 6.58, 7.11], [-0.79, 8.23, 7.85], [-2.37, 8.23, 8.83], [-0.79, 6.58, 9.59], [-2.37, 8.23, 11.41], [-0.79, -0.0, 12.16], [-2.37, 6.58, 13.19], [-0.79, 8.23, 13.94], [-2.36, 6.59, 15.76], [-0.77, 8.22, 16.59], [-2.35, 8.23, 17.51], [-0.79, 0.02, 18.38], [-8.7, 6.58, 7.11], [-7.12, -1.65, 7.85], [-8.7, -1.65, 8.83], [-7.12, 6.58, 9.59], [-8.7, -1.65, 11.41], [-7.12, -0.0, 12.16], [-8.7, 6.58, 13.19], [-7.12, -1.65, 13.94], [-8.7, 6.59, 15.81], [-7.13, -1.63, 16.6], [-8.72, -1.63, 17.53], [-7.12, 0.09, 18.39], [-8.7, -0.0, 7.11], [-7.12, 1.64, 7.85], [-8.7, 1.64, 8.83], [-7.12, -0.0, 9.59], [-8.7, 1.65, 11.41], [-7.12, 3.29, 12.16], [-8.7, 0.0, 13.19], [-7.12, 1.64, 13.92], [-8.7, -0.01, 15.78], [-7.12, 1.65, 16.49], [-8.7, 1.64, 17.4], [-7.06, 3.27, 18.37], [-8.7, 3.29, 7.11], [-7.12, 4.93, 7.85], [-8.7, 4.94, 8.83], [-7.12, 3.29, 9.59], [-8.7, 4.94, 11.41], [-7.12, 6.58, 12.16], [-8.7, 3.29, 13.19], [-7.12, 4.94, 13.94], [-8.7, 3.3, 15.77], [-7.11, 4.92, 16.55], [-8.68, 4.93, 17.52], [-7.1, 6.55, 18.36], [-3.74, 0.89, 37.69], [-6.01, 2.51, 37.63], [-6.04, 0.04, 36.0], [-8.42, 1.69, 34.82], [-4.85, 1.68, 33.81], [-7.23, 3.33, 32.63], [-7.28, 0.86, 30.99], [-4.77, -0.8, 30.91], [-4.85, 1.66, 27.61], [-7.11, 3.27, 27.53], [-7.15, 0.8, 25.89], [-4.75, -0.82, 24.7], [-5.98, 2.46, 23.62], [-3.65, 0.85, 22.52], [-8.72, 1.7, 20.29], [-5.21, 1.62, 20.15], [-1.37, 4.18, 37.69], [-3.64, 5.8, 37.63], [-3.67, 3.33, 36.0], [-6.05, 4.98, 34.82], [-2.48, 4.97, 33.81], [-4.86, 6.62, 32.63], [-4.9, 4.15, 30.99], [-2.4, 2.49, 30.91], [-2.48, 4.95, 27.61], [-4.74, 6.56, 27.53], [-4.78, 4.1, 25.89], [-2.43, 2.43, 24.68], [-3.55, 5.71, 23.63], [-1.24, 4.01, 22.57], [-6.44, 5.0, 20.74], [-2.68, 4.88, 20.12], [-6.11, 7.47, 37.69], [-8.38, -0.78, 37.63], [-8.42, 6.63, 36.0], [-1.3, 1.69, 34.82], [-7.22, -1.61, 33.81], [-0.11, 3.33, 32.63], [-0.16, 0.86, 30.99], [-7.14, 5.78, 30.91], [-7.23, -1.63, 27.61], [-9.49, -0.03, 27.53], [-0.03, 0.8, 25.89], [-7.2, 5.7, 24.75], [-8.3, -0.82, 23.71], [-5.95, 7.33, 22.71], [-1.3, 1.66, 20.83], [-7.43, -1.66, 20.49], [-8.48, 4.18, 37.69], [-1.26, 9.09, 37.63], [-1.3, 6.63, 36.0], [-3.68, 8.27, 34.82], [-0.1, 8.26, 33.81], [-2.49, 0.04, 32.63], [-2.53, 7.44, 30.99], [-0.02, 5.78, 30.91], [-0.11, 8.25, 27.61], [-2.37, -0.03, 27.53], [-2.4, 7.39, 25.89], [-0.07, 5.67, 24.68], [-1.23, 9.1, 23.72], [-8.43, 4.12, 22.68], [-3.89, 8.29, 20.78], [-0.72, 8.11, 20.54]], "relaxed_positions_A": [[-5.54, -0.0, 7.11], [-3.96, 1.64, 7.85], [-5.54, 1.64, 8.83], [-3.95, -0.0, 9.59], [-5.54, 1.65, 11.41], [-3.96, 3.29, 12.16], [-5.54, 0.0, 13.19], [-3.96, 1.64, 13.93], [-5.55, -0.01, 15.77], [-3.96, 1.63, 16.52], [-5.56, 1.64, 17.4], [-3.97, 3.28, 18.25], [-5.54, 3.29, 7.11], [-3.96, 4.93, 7.85], [-5.54, 4.94, 8.83], [-3.95, 3.29, 9.59], [-5.54, 4.94, 11.41], [-3.96, 6.58, 12.16], [-5.54, 3.29, 13.19], [-3.95, 4.94, 13.93], [-5.54, 3.3, 15.75], [-3.95, 4.95, 16.51], [-5.51, 4.94, 17.49], [-3.98, 6.61, 18.33], [-5.54, 6.58, 7.11], [-3.96, 8.23, 7.85], [-5.54, -1.65, 8.83], [-3.95, 6.58, 9.59], [-5.54, -1.65, 11.41], [-3.96, 0.0, 12.16], [-5.54, 6.58, 13.19], [-3.95, 8.23, 13.94], [-5.54, 6.59, 15.78], [-3.95, 8.23, 16.56], [-5.54, -1.64, 17.51], [-3.93, -0.02, 18.33], [-2.38, -0.0, 7.11], [-0.79, 1.64, 7.85], [-2.37, 1.64, 8.83], [-0.79, -0.0, 9.59], [-2.37, 1.65, 11.41], [-0.79, 3.29, 12.16], [-2.37, 0.0, 13.19], [-0.79, 1.64, 13.94], [-2.35, -0.01, 15.8], [-0.8, 1.66, 16.6], [-2.39, 1.65, 17.5], [-0.84, 3.36, 18.43], [-2.38, 3.29, 7.11], [-0.79, 4.93, 7.85], [-2.37, 4.94, 8.83], [-0.79, 3.29, 9.59], [-2.37, 4.94, 11.41], [-0.79, 6.58, 12.16], [-2.37, 3.29, 13.19], [-0.79, 4.94, 13.93], [-2.37, 3.28, 15.76], [-0.79, 4.93, 16.5], [-2.36, 4.94, 17.38], [-0.74, 6.52, 18.36], [-2.38, 6.58, 7.11], [-0.79, 8.23, 7.85], [-2.37, 8.23, 8.83], [-0.79, 6.58, 9.59], [-2.37, 8.23, 11.41], [-0.79, 0.0, 12.16], [-2.37, 6.58, 13.19], [-0.79, 8.23, 13.94], [-2.36, 6.6, 15.77], [-0.77, 8.23, 16.62], [-2.36, 8.22, 17.53], [-0.8, 0.0, 18.43], [-8.7, 6.58, 7.11], [-7.12, -1.65, 7.85], [-8.7, -1.65, 8.83], [-7.12, 6.58, 9.59], [-8.7, -1.65, 11.41], [-7.12, 0.0, 12.16], [-8.7, 6.58, 13.19], [-7.12, -1.65, 13.94], [-8.7, 6.59, 15.82], [-7.12, -1.64, 16.61], [-8.72, -1.64, 17.53], [-7.14, 0.04, 18.4], [-8.7, -0.0, 7.11], [-7.12, 1.64, 7.85], [-8.7, 1.64, 8.83], [-7.12, -0.0, 9.59], [-8.7, 1.65, 11.41], [-7.12, 3.29, 12.16], [-8.7, 0.0, 13.19], [-7.12, 1.64, 13.93], [-8.71, -0.01, 15.79], [-7.12, 1.65, 16.51], [-8.69, 1.65, 17.42], [-7.09, 3.27, 18.41], [-8.7, 3.29, 7.11], [-7.12, 4.93, 7.85], [-8.7, 4.94, 8.83], [-7.12, 3.29, 9.59], [-8.7, 4.94, 11.41], [-7.12, 6.58, 12.16], [-8.7, 3.29, 13.19], [-7.12, 4.94, 13.93], [-8.69, 3.31, 15.77], [-7.1, 4.92, 16.57], [-8.67, 4.93, 17.53], [-7.06, 6.56, 18.38], [-3.77, 0.88, 37.74], [-6.04, 2.51, 37.68], [-6.07, 0.04, 36.06], [-8.45, 1.68, 34.87], [-4.88, 1.68, 33.86], [-7.26, 3.33, 32.69], [-7.3, 0.86, 31.05], [-4.8, -0.81, 30.96], [-4.88, 1.66, 27.67], [-7.14, 3.26, 27.58], [-7.18, 0.8, 25.94], [-4.81, -0.84, 24.79], [-6.03, 2.45, 23.67], [-3.69, 0.83, 22.66], [-8.72, 1.69, 20.31], [-5.17, 1.63, 20.18], [-1.39, 4.17, 37.74], [-3.66, 5.8, 37.68], [-3.7, 3.33, 36.06], [-6.08, 4.97, 34.87], [-2.51, 4.97, 33.86], [-4.89, 6.62, 32.69], [-4.93, 4.15, 31.05], [-2.43, 2.49, 30.96], [-2.51, 4.95, 27.67], [-4.77, 6.55, 27.58], [-4.81, 4.09, 25.94], [-2.47, 2.43, 24.78], [-3.6, 5.71, 23.67], [-1.29, 4.01, 22.68], [-6.47, 4.97, 20.81], [-2.65, 4.9, 20.15], [-6.14, 7.47, 37.74], [-8.41, -0.79, 37.68], [-8.45, 6.62, 36.06], [-1.33, 1.68, 34.87], [-7.25, -1.62, 33.86], [-0.14, 3.33, 32.69], [-0.19, 0.86, 31.05], [-7.17, 5.78, 30.96], [-7.26, -1.64, 27.67], [-9.52, -0.03, 27.58], [-0.06, 0.8, 25.94], [-7.2, 5.73, 24.83], [-8.34, -0.8, 23.75], [-5.99, 7.35, 22.74], [-1.43, 1.7, 20.92], [-7.55, -1.72, 20.53], [-8.51, 4.17, 37.74], [-1.29, 9.09, 37.68], [-1.33, 6.62, 36.06], [-3.71, 8.27, 34.87], [-0.13, 8.26, 33.86], [-2.52, 0.03, 32.69], [-2.56, 7.44, 31.05], [-0.05, 5.78, 30.96], [-0.14, 8.24, 27.67], [-2.4, -0.03, 27.58], [-2.43, 7.38, 25.94], [-0.1, 5.68, 24.77], [-1.27, 9.09, 23.78], [-8.46, 4.16, 22.77], [-3.93, 8.32, 20.88], [-0.7, 8.12, 20.62]], "largest_force_eV_per_A": 0.051}, "notes_on_the_results": {"warnings": ["The joined cell has rearranged, moving an atom of Te in ZrTe₃ by 2.0 Å, and another search could end elsewhere."]}, "run_times": ["structure search with the learned potential PET-MAD and D3 (172 atoms): 225 s on 16 vCPUs (Intel Xeon).", "r²SCAN+rVV10 relaxation of a slab in our DFT code, 3 runs (64 to 172 atoms): 96 to 860 s each on 16 vCPUs (Intel Xeon).", "r²SCAN+rVV10 single point of a slab in our DFT code (172 atoms): 230 s on 60 vCPUs (AMD EPYC).", "r²SCAN+rVV10 single point of a slab in our DFT code, 2 runs (64 to 108 atoms): 181 to 235 s each on 16 vCPUs (Intel Xeon)."]}